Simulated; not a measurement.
{"film": "amorphous Ga–Zn oxide (Ga:Zn = 2:1)", "defect": "an oxygen vacancy", "method": "Plane-wave PAW DFT in VASP 6.6.1, with the potentials In_d, Ga_d_GW, Zn, O and H, at 450 eV, in a periodic amorphous cell of about 72 metal atoms, made self-consistent at the one k-point (¼, ¼, ¼). Each run begins with a rough one in PBEsol, which in a charged cell gives a BRMIX warning, as it starts from neutral atoms. Every run is a single point at a structure that r²SCAN relaxed in our DFT code, in a cell that a learned potential had quenched. A defect's structure is a minimum from a search about one site. It needn't be the lowest there, nor its charge the stable one. The cell has one defect for about 100 O, and a uniform background cancels any charge. Its O are matched to the perfect film's by the least movement, which also names any vacant site, and a distance from the defect is from the nearest of that site and its H. r²SCAN and LAK are meta-GGAs, and HSE06 is a screened hybrid. A quadrupole coupling, as NMR sees it, is C_Q = eQV_zz/h, where V_zz is the largest principal value in size of the electric field gradient at the nucleus, with the atoms at rest and no spin. η is that tensor's asymmetry, from 0 to 1, and near 1 the sign of C_Q means little. Q is 2.85783 for ²H, −25.58 for ¹⁷O, 772 for ¹¹⁵In, 107 for ⁷¹Ga and 122 for ⁶⁷Zn, in mb (Pyykkö, Mol. Phys. 116, 1328, 2018), the last good to 8%. The cores are frozen, so their polarisation is left out. The atoms described are any H, any hydroxyl's O, the nearest metal to any H on metal and, where electrons are trapped, the nearby metal or pair of metals whose spheres gain most s electrons in r²SCAN. Beside an H, those must also match the metals that hold the electrons in our DFT code. If that leaves no O or no metal, the most changed one is added, which is that within 4 Å whose 1s level the defect moves most, up or down. In, Ga and Zn count as bonded to O within 2.65, 2.35 and 2.5 Å, and to H within 2.45, 2.2 and 2.25, and H to O within 1.3.", "film's_making": "The film is modelled by 8 cubic, periodic and stoichiometric cells of 168 atoms, with no surface and no hydrogen of their own. A learned potential cooled each from a melt, at 10 K/ps from 1,900 to 700 K, at no pressure. r²SCAN relaxed the cells to zero pressure, though a cube keeps a shear stress of about 1 GPa, and aged them: it put a vacancy (neutral, and +2) or a proton at each O, or a hydride beside each metal atom, relaxed, undid that and relaxed again, and kept any form that was over 0.04 eV lower with no O–O or metal–metal bond. A wider search can still find lower ones. A sputtered or ALD film isn't made so, and its structure may differ.", "known_errors": "Against PySCF's r²SCAN with all electrons in 11 small molecules, the gradients at In, Ga and Zn were on average 10 to 12% too small with the usual potentials, and 2 to 4% with semicore ones, which free the next s and p shells. With either they were about 4% too small at O, and 3% too large at H. In four cells of amorphous InGaZnO₄, semicore potentials raised In's by 10%, Ga's by 9% and Zn's by 4%. No value here is corrected for that. In five defects' cells with the usual potentials, a cutoff of 600 eV or four k-points moved an element's in r²SCAN by under 1% on average. No larger cell was tried, and no second code has repeated a film.", "lab_check": "Against seven measured couplings of Zn, Ga and O in crystalline oxides and hydroxides, r²SCAN's median miss was 20%, which misses our bar of 15%, LAK's 20% and HSE06's 18%. r²SCAN's were 20 to 26% too small at three Ga, 43% at the one Zn, and up to 17% too large at three O. With semicore potentials, which we tried afterwards, its median miss was 18%. We found none at In or H, or in a film.", "series": "Quadrupole couplings: oxygen vacancies in amorphous Ga–Zn oxide (Ga:Zn = 2:1)", "cell": {"name": "cell 5, site 152", "atoms_with_no_defect": "Ga48 Zn24 O96", "side_Å": 12.79, "film's_density_g/cm³": 5.08}, "charge": "0", "metals_about_the_vacant_site_in_the_perfect_film": "Ga2Zn", "atoms_within_4_Å_of_the_defect_or_described_below,_by_their_numbers_in_this_cell,_xyz_in_Å": "the vacant site: 0.00 0.00 0.00; Ga 12: 0.69 0.62 -1.19; Ga 10: 0.62 -0.38 1.39; Zn 48: -1.46 0.49 0.33; O 81: 2.51 0.55 -0.95; O 113: -0.69 -1.54 2.17; O 144: 0.56 2.44 -1.41; O 86: 0.12 -0.04 -2.88; O 164: -2.82 -1.04 0.14; O 124: 1.88 -1.68 1.65; O 128: 0.97 0.83 2.77; O 131: -2.30 1.91 -0.73; O 89: -1.89 1.43 2.03; Zn 58: -1.74 -0.64 -3.18; O 151: 2.24 2.81 1.05; Ga 0: -1.24 3.25 -1.49; Zn 49: 0.94 2.81 2.49; Zn 65: -2.59 -1.75 2.32; Ga 30: 0.55 -2.86 2.67", "nuclei": [{"nucleus": "¹⁷O of atom 144", "is": "the most changed O within 4 Å", "neighbours_(and_how_many_O_each_metal_has)": "Ga at 1.83 Å (3 O), Ga at 1.98 Å (5 O), Ga at 2.07 Å (5 O)", "from_the_defect_Å": 2.87, "in_the_perfect_film": "Ga at 1.82 Å (4 O), Ga at 1.97 Å (5 O), Ga at 2.11 Å (5 O), Ga at 2.24 Å (5 O)", "moved_from_there_Å": 0.15, "in_the_perfect_film_in_r²SCAN": {"C_Q_MHz": 3.16, "η": 0.45}, "C_Q_MHz": {"r²SCAN": 3.58, "LAK": 3.41, "HSE06": 3.71}, "η": {"r²SCAN": 0.54, "LAK": 0.53, "HSE06": 0.56}}, {"nucleus": "⁷¹Ga of atom 10", "is": "a metal with a share of the trapped electrons", "neighbours": "O at 1.83, 1.86 and 1.91 Å; nearest metal Zn at 2.49 Å", "from_the_defect_Å": 1.57, "in_the_perfect_film": "O at 1.81, 1.81, 1.84 and 1.88 Å; nearest metal Ga at 2.71 Å", "moved_from_there_Å": 0.25, "s_electrons_gained_in_r²SCAN": 0.06, "in_the_perfect_film_in_r²SCAN": {"C_Q_MHz": 14.3, "η": 0.91}, "C_Q_MHz": {"r²SCAN": 13.0, "LAK": 13.4, "HSE06": 13.5}, "η": {"r²SCAN": 0.88, "LAK": 0.92, "HSE06": 0.9}}, {"nucleus": "⁶⁷Zn of atom 48", "is": "a metal with a share of the trapped electrons", "neighbours": "O at 1.96, 2.00 and 2.05 Å; nearest metal Ga at 2.49 Å", "from_the_defect_Å": 1.58, "in_the_perfect_film": "O at 1.94, 1.95, 1.96 and 2.03 Å; nearest metal Zn at 2.90 Å", "moved_from_there_Å": 0.37, "s_electrons_gained_in_r²SCAN": 0.05, "in_the_perfect_film_in_r²SCAN": {"C_Q_MHz": 10.9, "η": 0.02}, "C_Q_MHz": {"r²SCAN": -7.1, "LAK": -7.2, "HSE06": -7.7}, "η": {"r²SCAN": 0.42, "LAK": 0.31, "HSE06": 0.46}}], "other_atoms_within_4_Å": {"columns": "the atom (and its neighbours), its distance from the defect in Å, C_Q in MHz in the perfect film in r²SCAN, the same here in r²SCAN, LAK and HSE06, and η here in r²SCAN", "rows": ["Ga 12 (3 O, was 4 O) 1.51 6.1 5.3 -5.1 5.4 0.93", "O 81 (Ga2Zn) 2.74 3.80 4.02 3.73 4.19 0.81", "O 113 (Ga2Zn) 2.75 5.18 5.28 4.92 5.47 0.23", "O 86 (Ga2Zn) 2.88 5.79 6.06 5.64 6.26 0.58", "O 164 (Ga2Zn2) 3.01 5.92 4.83 4.52 5.02 0.51", "O 124 (Ga3) 3.01 4.44 4.54 4.18 4.71 0.78", "O 128 (Ga2Zn) 3.05 -4.35 -4.27 -4.02 -4.48 0.86", "O 131 (GaZn2) 3.07 4.10 3.76 3.51 3.87 0.92", "O 89 (GaZn2) 3.13 -4.92 -5.16 -4.96 -5.30 0.94", "Zn 58 (4 O) 3.69 27.6 26.8 27.2 27.0 0.36", "O 151 (GaZn2) 3.74 6.41 6.47 6.06 6.61 0.56", "Ga 0 (5 O) 3.79 12.9 13.8 14.0 14.6 0.47", "Zn 49 (4 O) 3.87 34.1 -20.5 -20.7 -21.5 0.98", "Zn 65 (4 O) 3.89 38.7 36.5 37.3 37.1 0.36", "Ga 30 (5 O) 3.95 -20.7 -19.8 -20.0 -20.7 0.72"]}, "run_times": ["r²SCAN ground state, with core levels and field gradients, in VASP, 2 runs (167 to 168 atoms): 476 to 681 s each on 16 vCPUs (AMD EPYC).", "LAK ground state, with core levels and field gradients, in VASP (167 atoms): 693 s on 16 vCPUs (AMD EPYC).", "HSE06 ground state, with core levels and field gradients, in VASP (167 atoms): 2,795 s on 16 vCPUs (AMD EPYC)."]}